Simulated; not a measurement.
{"formula": "Ba5Zn2(BO3)4F2", "space_group": "C2/c", "property": "infrared spectrum", "method": {"name": "r²SCAN, from the harmonic vibrations at Γ and the Born charges", "program": "dft", "known_error": "In our tests of r²SCAN on 200 measured infrared and Raman lines of 41 crystals, half of the frequencies were within 1.6% and nine in ten within 7%, soft ones worst, but no intensity was compared with a measurement."}, "notes": ["By symmetry, the optical modes are 37Ag + 38Bg, seen in Raman spectra alone; and 36Au + 36Bu, seen in infrared spectra alone.", "Only a few kinds of bond are examined in naming a mode's motion, so it may also stretch others.", "The lines are at their harmonic, transverse frequencies. Stability away from Γ wasn't calculated. Intensities are areas, averaged over directions and for a mole of the formula as it's written. A relative one has the largest as 100, and is null where symmetry forbids the line. Brackets give the direction of the field that is absorbed. Only the main shares of the kinetic energy are given.", "The remaining notes are on the crystal's structure and ground state.", "The gap in r²SCAN is typically 20 to 30% too narrow, by our tests."], "structure": {"cell": {"a": 25.793, "b": 7.285, "c": 8.008, "beta": 105.55}, "sites": [["Ba", "4e", 0, 0.0692, 0.25], ["Ba", "8f", 0.0747, 0.3893, 0.6651], ["Ba", "8f", 0.1675, 0.0935, 0.4035], ["Zn", "8f", 0.1911, 0.3456, 0.0167], ["B", "8f", 0.0767, 0.1929, 0.03], ["B", "8f", 0.225, 0.3477, 0.7239], ["O", "8f", 0.0244, 0.2525, 0.9605], ["O", "8f", 0.0874, 0.0168, 0.0912], ["O", "8f", 0.1171, 0.3184, 0.0282], ["O", "8f", 0.182, 0.2739, 0.7721], ["O", "8f", 0.2179, 0.4093, 0.556], ["O", "8f", 0.2242, 0.1438, 0.1644], ["F", "8f", 0.0776, 0.3123, 0.3512]], "relaxed_in": "r²SCAN", "starting_structure": "a calculated one from the Materials Project"}, "values": {"infrared_active_lines": 72, "strongest_line_cm-1": 1197, "its_intensity_km_per_mol": 4007, "total_intensity_km_per_mol": 15496, "highest_polar_longitudinal_frequency_cm-1": 1373, "lines": [{"frequency_cm-1": 53, "symmetry": "Bg", "relative_intensity": null, "raman_active": true, "kinetic_energy": "Ba 75%"}, {"frequency_cm-1": 54, "symmetry": "Bu (⊥ b)", "relative_intensity": 0, "raman_active": false, "kinetic_energy": "Ba 81%"}, {"frequency_cm-1": 55, "symmetry": "Ag", "relative_intensity": null, "raman_active": true, "kinetic_energy": "Ba 73%, O 18%"}, {"frequency_cm-1": 56, "symmetry": "Au (∥ b)", "relative_intensity": 0, "raman_active": false, "kinetic_energy": "Ba 69%"}, {"frequency_cm-1": 62, "symmetry": "Ag", "relative_intensity": null, "raman_active": true, "kinetic_energy": "Ba 91%"}, {"frequency_cm-1": 65, "symmetry": "Bu (⊥ b)", "relative_intensity": 0, "raman_active": false, "kinetic_energy": "Ba 78%"}, {"frequency_cm-1": 66, "symmetry": "Bg", "relative_intensity": null, "raman_active": true, "kinetic_energy": "Ba 73%, O 16%"}, {"frequency_cm-1": 74, "symmetry": "Bu (⊥ b)", "relative_intensity": 0, "raman_active": false, "kinetic_energy": "Ba 78%"}, {"frequency_cm-1": 76, "symmetry": "Au (∥ b)", "relative_intensity": 0, "raman_active": false, "kinetic_energy": "Ba 81%"}, {"frequency_cm-1": 77, "symmetry": "Ag", "relative_intensity": null, "raman_active": true, "kinetic_energy": "Ba 87%"}, {"frequency_cm-1": 80, "symmetry": "Ag", "relative_intensity": null, "raman_active": true, "kinetic_energy": "Ba 76%, Zn 16%"}, {"frequency_cm-1": 81, "symmetry": "Bg", "relative_intensity": null, "raman_active": true, "kinetic_energy": "Ba 76%"}, {"frequency_cm-1": 83, "symmetry": "Au (∥ b)", "relative_intensity": 0, "raman_active": false, "kinetic_energy": "Ba 82%"}, {"frequency_cm-1": 84, "symmetry": "Bu (⊥ b)", "relative_intensity": 0, "raman_active": false, "kinetic_energy": "Ba 88%"}, {"frequency_cm-1": 85, "symmetry": "Bg", "relative_intensity": null, "raman_active": true, "kinetic_energy": "Ba 85%"}, {"frequency_cm-1": 89, "symmetry": "Au (∥ b)", "relative_intensity": 0, "raman_active": false, "kinetic_energy": "Ba 58%, Zn 27%"}, {"frequency_cm-1": 90, "symmetry": "Bg", "relative_intensity": null, "raman_active": true, "kinetic_energy": "Ba 81%"}, {"frequency_cm-1": 94, "symmetry": "Bu (⊥ b)", "relative_intensity": 0, "raman_active": false, "kinetic_energy": "Ba 75%, Zn 15%"}, {"frequency_cm-1": 96, "symmetry": "Au (∥ b)", "relative_intensity": 0, "raman_active": false, "kinetic_energy": "Ba 60%, Zn 25%"}, {"frequency_cm-1": 96, "symmetry": "Ag", "relative_intensity": null, "raman_active": true, "kinetic_energy": "Ba 71%, Zn 16%"}, {"frequency_cm-1": 99, "symmetry": "Bg", "relative_intensity": null, "raman_active": true, "kinetic_energy": "Ba 89%"}, {"frequency_cm-1": 102, "symmetry": "Bu (⊥ b)", "relative_intensity": 0, "raman_active": false, "kinetic_energy": "Ba 43%, O 33%, Zn 19%"}, {"frequency_cm-1": 103, "symmetry": "Ag", "relative_intensity": null, "raman_active": true, "kinetic_energy": "Ba 63%, Zn 19%"}, {"frequency_cm-1": 106, "symmetry": "Bg", "relative_intensity": null, "raman_active": true, "kinetic_energy": "Ba 35%, O 31%, Zn 30%"}, {"frequency_cm-1": 107, "symmetry": "Bu (⊥ b)", "relative_intensity": 2, "raman_active": false, "kinetic_energy": "Ba 61%, Zn 19%, O 16%"}, {"frequency_cm-1": 108, "symmetry": "Ag", "relative_intensity": null, "raman_active": true, "kinetic_energy": "Ba 71%"}, {"frequency_cm-1": 114, "symmetry": "Bg", "relative_intensity": null, "raman_active": true, "kinetic_energy": "Ba 80%"}, {"frequency_cm-1": 119, "symmetry": "Au (∥ b)", "relative_intensity": 3, "raman_active": false, "kinetic_energy": "Ba 58%, Zn 20%, O 17%"}, {"frequency_cm-1": 121, "symmetry": "Ag", "relative_intensity": null, "raman_active": true, "kinetic_energy": "Ba 40%, Zn 29%, O 27%"}, {"frequency_cm-1": 122, "symmetry": "Ag", "relative_intensity": null, "raman_active": true, "kinetic_energy": "Ba 47%, Zn 33%, O 18%"}, {"frequency_cm-1": 123, "symmetry": "Au (∥ b)", "relative_intensity": 1, "raman_active": false, "kinetic_energy": "O 42%, Ba 31%"}, {"frequency_cm-1": 125, "symmetry": "Bg", "relative_intensity": null, "raman_active": true, "kinetic_energy": "Zn 39%, Ba 31%, O 27%"}, {"frequency_cm-1": 128, "symmetry": "Bu (⊥ b)", "relative_intensity": 2, "raman_active": false, "kinetic_energy": "Ba 38%, Zn 31%, O 25%"}, {"frequency_cm-1": 133, "symmetry": "Bu (⊥ b)", "relative_intensity": 2, "raman_active": false, "kinetic_energy": "O 42%, Ba 26%, Zn 23%"}, {"frequency_cm-1": 136, "symmetry": "Bu (⊥ b)", "relative_intensity": 4, "raman_active": false, "kinetic_energy": "O 68%, Ba 21%"}, {"frequency_cm-1": 136, "symmetry": "Au (∥ b)", "relative_intensity": 0, "raman_active": false, "kinetic_energy": "Ba 51%, O 33%"}, {"frequency_cm-1": 140, "symmetry": "Bg", "relative_intensity": null, "raman_active": true, "kinetic_energy": "O 44%, Ba 28%, Zn 24%"}, {"frequency_cm-1": 141, "symmetry": "Ag", "relative_intensity": null, "raman_active": true, "kinetic_energy": "O 46%, Zn 31%, Ba 18%"}, {"frequency_cm-1": 143, "symmetry": "Bg", "relative_intensity": null, "raman_active": true, "kinetic_energy": "O 57%, Ba 37%"}, {"frequency_cm-1": 147, "symmetry": "Au (∥ b)", "relative_intensity": 1, "raman_active": false, "kinetic_energy": "O 36%, Ba 31%, Zn 19%"}, {"frequency_cm-1": 148, "symmetry": "Bg", "relative_intensity": null, "raman_active": true, "kinetic_energy": "O 63%, Ba 18%"}, {"frequency_cm-1": 153, "symmetry": "Ag", "relative_intensity": null, "raman_active": true, "kinetic_energy": "O 69%"}, {"frequency_cm-1": 153, "symmetry": "Bu (⊥ b)", "relative_intensity": 6, "raman_active": false, "kinetic_energy": "O 47%, Ba 25%, Zn 16%"}, {"frequency_cm-1": 155, "symmetry": "Au (∥ b)", "relative_intensity": 3, "raman_active": false, "kinetic_energy": "O 45%, Ba 30%, F 20%"}, {"frequency_cm-1": 155, "symmetry": "Bg", "relative_intensity": null, "raman_active": true, "kinetic_energy": "O 52%, Zn 18%"}, {"frequency_cm-1": 156, "symmetry": "Ag", "relative_intensity": null, "raman_active": true, "kinetic_energy": "O 68%"}, {"frequency_cm-1": 156, "symmetry": "Au (∥ b)", "relative_intensity": 1, "raman_active": false, "kinetic_energy": "O 42%, Ba 31%, Zn 20%"}, {"frequency_cm-1": 161, "symmetry": "Bg", "relative_intensity": null, "raman_active": true, "kinetic_energy": "O 52%, F 28%"}, {"frequency_cm-1": 163, "symmetry": "Bu (⊥ b)", "relative_intensity": 8, "raman_active": false, "kinetic_energy": "O 50%, F 27%, Ba 16%"}, {"frequency_cm-1": 164, "symmetry": "Bg", "relative_intensity": null, "raman_active": true, "kinetic_energy": "O 53%, Ba 26%"}, {"frequency_cm-1": 167, "symmetry": "Au (∥ b)", "relative_intensity": 1, "raman_active": false, "kinetic_energy": "O 64%, Ba 15%"}, {"frequency_cm-1": 168, "symmetry": "Ag", "relative_intensity": null, "raman_active": true, "kinetic_energy": "O 58%, Zn 23%"}, {"frequency_cm-1": 170, "symmetry": "Bu (⊥ b)", "relative_intensity": 5, "raman_active": false, "kinetic_energy": "O 79%", "motion": "turns BO₃ groups"}, {"frequency_cm-1": 172, "symmetry": "Bg", "relative_intensity": null, "raman_active": true, "kinetic_energy": "O 60%"}, {"frequency_cm-1": 177, "symmetry": "Ag", "relative_intensity": null, "raman_active": true, "kinetic_energy": "O 70%, Zn 17%"}, {"frequency_cm-1": 179, "symmetry": "Bu (⊥ b)", "relative_intensity": 5, "raman_active": false, "kinetic_energy": "O 67%, F 18%"}, {"frequency_cm-1": 180, "symmetry": "Au (∥ b)", "relative_intensity": 14, "raman_active": false, "kinetic_energy": "O 53%"}, {"frequency_cm-1": 181, "symmetry": "Ag", "relative_intensity": null, "raman_active": true, "kinetic_energy": "O 63%", "motion": "shifts BO₃ groups"}, {"frequency_cm-1": 184, "symmetry": "Au (∥ b)", "relative_intensity": 1, "raman_active": false, "kinetic_energy": "O 73%"}, {"frequency_cm-1": 184, "symmetry": "Bg", "relative_intensity": null, "raman_active": true, "kinetic_energy": "O 62%, Zn 17%"}, {"frequency_cm-1": 188, "symmetry": "Bu (⊥ b)", "relative_intensity": 4, "raman_active": false, "kinetic_energy": "O 78%"}, {"frequency_cm-1": 192, "symmetry": "Au (∥ b)", "relative_intensity": 0, "raman_active": false, "kinetic_energy": "O 66%", "motion": "turns BO₃ groups"}, {"frequency_cm-1": 193, "symmetry": "Ag", "relative_intensity": null, "raman_active": true, "kinetic_energy": "O 72%, F 15%"}, {"frequency_cm-1": 198, "symmetry": "Bu (⊥ b)", "relative_intensity": 14, "raman_active": false, "kinetic_energy": "O 71%"}, {"frequency_cm-1": 200, "symmetry": "Bg", "relative_intensity": null, "raman_active": true, "kinetic_energy": "O 60%, F 24%"}, {"frequency_cm-1": 208, "symmetry": "Bg", "relative_intensity": null, "raman_active": true, "kinetic_energy": "O 62%, F 18%"}, {"frequency_cm-1": 210, "symmetry": "Au (∥ b)", "relative_intensity": 0, "raman_active": false, "kinetic_energy": "O 53%, F 25%"}, {"frequency_cm-1": 212, "symmetry": "Ag", "relative_intensity": null, "raman_active": true, "kinetic_energy": "O 70%, F 21%"}, {"frequency_cm-1": 214, "symmetry": "Ag", "relative_intensity": null, "raman_active": true, "kinetic_energy": "O 88%"}, {"frequency_cm-1": 219, "symmetry": "Bu (⊥ b)", "relative_intensity": 8, "raman_active": false, "kinetic_energy": "O 81%"}, {"frequency_cm-1": 223, "symmetry": "Au (∥ b)", "relative_intensity": 0, "raman_active": false, "kinetic_energy": "O 72%"}, {"frequency_cm-1": 236, "symmetry": "Ag", "relative_intensity": null, "raman_active": true, "kinetic_energy": "O 56%, F 31%"}, {"frequency_cm-1": 241, "symmetry": "Au (∥ b)", "relative_intensity": 0, "raman_active": false, "kinetic_energy": "O 62%, F 33%"}, {"frequency_cm-1": 243, "symmetry": "Bu (⊥ b)", "relative_intensity": 4, "raman_active": false, "kinetic_energy": "O 42%, F 31%"}, {"frequency_cm-1": 245, "symmetry": "Bg", "relative_intensity": null, "raman_active": true, "kinetic_energy": "O 58%, F 29%"}, {"frequency_cm-1": 263, "symmetry": "Bu (⊥ b)", "relative_intensity": 0, "raman_active": false, "kinetic_energy": "F 76%"}, {"frequency_cm-1": 264, "symmetry": "Ag", "relative_intensity": null, "raman_active": true, "kinetic_energy": "F 85%"}, {"frequency_cm-1": 265, "symmetry": "Bg", "relative_intensity": null, "raman_active": true, "kinetic_energy": "F 59%, O 31%"}, {"frequency_cm-1": 266, "symmetry": "Bu (⊥ b)", "relative_intensity": 2, "raman_active": false, "kinetic_energy": "F 82%"}, {"frequency_cm-1": 274, "symmetry": "Ag", "relative_intensity": null, "raman_active": true, "kinetic_energy": "F 82%"}, {"frequency_cm-1": 281, "symmetry": "Au (∥ b)", "relative_intensity": 0, "raman_active": false, "kinetic_energy": "F 58%, O 31%"}, {"frequency_cm-1": 291, "symmetry": "Bg", "relative_intensity": null, "raman_active": true, "kinetic_energy": "F 57%, O 32%"}, {"frequency_cm-1": 301, "symmetry": "Au (∥ b)", "relative_intensity": 0, "raman_active": false, "kinetic_energy": "F 50%, O 39%"}, {"frequency_cm-1": 310, "symmetry": "Bu (⊥ b)", "relative_intensity": 7, "raman_active": false, "kinetic_energy": "O 75%"}, {"frequency_cm-1": 312, "symmetry": "Au (∥ b)", "relative_intensity": 0, "raman_active": false, "kinetic_energy": "O 61%, F 23%"}, {"frequency_cm-1": 318, "symmetry": "Ag", "relative_intensity": null, "raman_active": true, "kinetic_energy": "O 73%, Zn 21%"}, {"frequency_cm-1": 322, "symmetry": "Bg", "relative_intensity": null, "raman_active": true, "kinetic_energy": "O 71%, Zn 22%"}, {"frequency_cm-1": 325, "symmetry": "Bu (⊥ b)", "relative_intensity": 2, "raman_active": false, "kinetic_energy": "O 84%"}, {"frequency_cm-1": 328, "symmetry": "Bg", "relative_intensity": null, "raman_active": true, "kinetic_energy": "O 57%, F 20%, Zn 16%"}, {"frequency_cm-1": 337, "symmetry": "Au (∥ b)", "relative_intensity": 2, "raman_active": false, "kinetic_energy": "O 66%, Zn 24%"}, {"frequency_cm-1": 342, "symmetry": "Ag", "relative_intensity": null, "raman_active": true, "kinetic_energy": "O 69%, Zn 17%", "motion": "shifts BO₃ groups"}, {"frequency_cm-1": 352, "symmetry": "Bg", "relative_intensity": null, "raman_active": true, "kinetic_energy": "O 70%, Zn 16%"}, {"frequency_cm-1": 360, "symmetry": "Bu (⊥ b)", "relative_intensity": 3, "raman_active": false, "kinetic_energy": "O 63%, Zn 31%", "motion": "stretches Zn–O"}, {"frequency_cm-1": 367, "symmetry": "Ag", "relative_intensity": null, "raman_active": true, "kinetic_energy": "O 87%", "motion": "turns BO₃ groups"}, {"frequency_cm-1": 368, "symmetry": "Au (∥ b)", "relative_intensity": 0, "raman_active": false, "kinetic_energy": "O 86%", "motion": "turns BO₃ groups"}, {"frequency_cm-1": 434, "symmetry": "Bu (⊥ b)", "relative_intensity": 3, "raman_active": false, "kinetic_energy": "O 74%, Zn 15%", "motion": "stretches Zn–O"}, {"frequency_cm-1": 454, "symmetry": "Au (∥ b)", "relative_intensity": 5, "raman_active": false, "kinetic_energy": "O 77%, Zn 16%", "motion": "stretches Zn–O"}, {"frequency_cm-1": 459, "symmetry": "Ag", "relative_intensity": null, "raman_active": true, "kinetic_energy": "O 70%, Zn 21%", "motion": "stretches Zn–O"}, {"frequency_cm-1": 469, "symmetry": "Bg", "relative_intensity": null, "raman_active": true, "kinetic_energy": "O 80%", "motion": "stretches Zn–O"}, {"frequency_cm-1": 556, "symmetry": "Bg", "relative_intensity": null, "raman_active": true, "kinetic_energy": "O 91%", "motion": "bends BO₃ groups"}, {"frequency_cm-1": 560, "symmetry": "Au (∥ b)", "relative_intensity": 0, "raman_active": false, "kinetic_energy": "O 90%", "motion": "bends BO₃ groups"}, {"frequency_cm-1": 563, "symmetry": "Ag", "relative_intensity": null, "raman_active": true, "kinetic_energy": "O 93%", "motion": "bends BO₃ groups"}, {"frequency_cm-1": 564, "symmetry": "Bu (⊥ b)", "relative_intensity": 0, "raman_active": false, "kinetic_energy": "O 90%", "motion": "bends BO₃ groups"}, {"frequency_cm-1": 589, "symmetry": "Au (∥ b)", "relative_intensity": 0, "raman_active": false, "kinetic_energy": "O 90%", "motion": "bends BO₃ groups"}, {"frequency_cm-1": 598, "symmetry": "Bu (⊥ b)", "relative_intensity": 2, "raman_active": false, "kinetic_energy": "O 89%", "motion": "bends BO₃ groups"}, {"frequency_cm-1": 600, "symmetry": "Bg", "relative_intensity": null, "raman_active": true, "kinetic_energy": "O 92%", "motion": "bends BO₃ groups"}, {"frequency_cm-1": 602, "symmetry": "Au (∥ b)", "relative_intensity": 1, "raman_active": false, "kinetic_energy": "O 88%", "motion": "bends BO₃ groups"}, {"frequency_cm-1": 607, "symmetry": "Bu (⊥ b)", "relative_intensity": 0, "raman_active": false, "kinetic_energy": "O 89%", "motion": "bends BO₃ groups"}, {"frequency_cm-1": 607, "symmetry": "Bg", "relative_intensity": null, "raman_active": true, "kinetic_energy": "O 87%", "motion": "bends BO₃ groups"}, {"frequency_cm-1": 609, "symmetry": "Ag", "relative_intensity": null, "raman_active": true, "kinetic_energy": "O 89%", "motion": "bends BO₃ groups"}, {"frequency_cm-1": 612, "symmetry": "Ag", "relative_intensity": null, "raman_active": true, "kinetic_energy": "O 90%", "motion": "bends BO₃ groups"}, {"frequency_cm-1": 617, "symmetry": "Bg", "relative_intensity": null, "raman_active": true, "kinetic_energy": "O 89%", "motion": "bends BO₃ groups"}, {"frequency_cm-1": 621, "symmetry": "Ag", "relative_intensity": null, "raman_active": true, "kinetic_energy": "O 89%", "motion": "bends BO₃ groups"}, {"frequency_cm-1": 622, "symmetry": "Au (∥ b)", "relative_intensity": 0, "raman_active": false, "kinetic_energy": "O 86%", "motion": "bends BO₃ groups"}, {"frequency_cm-1": 623, "symmetry": "Bu (⊥ b)", "relative_intensity": 0, "raman_active": false, "kinetic_energy": "O 88%", "motion": "bends BO₃ groups"}, {"frequency_cm-1": 751, "symmetry": "Au (∥ b)", "relative_intensity": 7, "raman_active": false, "kinetic_energy": "B 76%, O 24%", "motion": "bends BO₃ groups"}, {"frequency_cm-1": 753, "symmetry": "Ag", "relative_intensity": null, "raman_active": true, "kinetic_energy": "B 74%, O 26%", "motion": "bends BO₃ groups"}, {"frequency_cm-1": 762, "symmetry": "Bu (⊥ b)", "relative_intensity": 5, "raman_active": false, "kinetic_energy": "B 84%, O 16%", "motion": "bends BO₃ groups"}, {"frequency_cm-1": 762, "symmetry": "Ag", "relative_intensity": null, "raman_active": true, "kinetic_energy": "B 83%, O 17%", "motion": "bends BO₃ groups"}, {"frequency_cm-1": 763, "symmetry": "Bg", "relative_intensity": null, "raman_active": true, "kinetic_energy": "B 82%, O 18%", "motion": "bends BO₃ groups"}, {"frequency_cm-1": 766, "symmetry": "Au (∥ b)", "relative_intensity": 0, "raman_active": false, "kinetic_energy": "B 81%, O 19%", "motion": "bends BO₃ groups"}, {"frequency_cm-1": 767, "symmetry": "Bg", "relative_intensity": null, "raman_active": true, "kinetic_energy": "B 73%, O 27%", "motion": "bends BO₃ groups"}, {"frequency_cm-1": 767, "symmetry": "Bu (⊥ b)", "relative_intensity": 2, "raman_active": false, "kinetic_energy": "B 73%, O 27%", "motion": "bends BO₃ groups"}, {"frequency_cm-1": 928, "symmetry": "Au (∥ b)", "relative_intensity": 0, "raman_active": false, "kinetic_energy": "O 99%", "motion": "stretches B–O symmetrically"}, {"frequency_cm-1": 928, "symmetry": "Ag", "relative_intensity": null, "raman_active": true, "kinetic_energy": "O 99%", "motion": "stretches B–O symmetrically"}, {"frequency_cm-1": 928, "symmetry": "Bg", "relative_intensity": null, "raman_active": true, "kinetic_energy": "O 100%", "motion": "stretches B–O symmetrically"}, {"frequency_cm-1": 930, "symmetry": "Bu (⊥ b)", "relative_intensity": 0, "raman_active": false, "kinetic_energy": "O 99%", "motion": "stretches B–O symmetrically"}, {"frequency_cm-1": 931, "symmetry": "Bu (⊥ b)", "relative_intensity": 0, "raman_active": false, "kinetic_energy": "O 99%", "motion": "stretches B–O symmetrically"}, {"frequency_cm-1": 935, "symmetry": "Ag", "relative_intensity": null, "raman_active": true, "kinetic_energy": "O 100%", "motion": "stretches B–O symmetrically"}, {"frequency_cm-1": 935, "symmetry": "Au (∥ b)", "relative_intensity": 0, "raman_active": false, "kinetic_energy": "O 100%", "motion": "stretches B–O symmetrically"}, {"frequency_cm-1": 936, "symmetry": "Bg", "relative_intensity": null, "raman_active": true, "kinetic_energy": "O 99%", "motion": "stretches B–O symmetrically"}, {"frequency_cm-1": 1197, "symmetry": "Bu (⊥ b)", "relative_intensity": 100, "raman_active": false, "kinetic_energy": "B 74%, O 26%", "motion": "stretches B–O antisymmetrically"}, {"frequency_cm-1": 1197, "symmetry": "Bg", "relative_intensity": null, "raman_active": true, "kinetic_energy": "B 74%, O 26%", "motion": "stretches B–O antisymmetrically"}, {"frequency_cm-1": 1203, "symmetry": "Au (∥ b)", "relative_intensity": 12, "raman_active": false, "kinetic_energy": "B 73%, O 27%", "motion": "stretches B–O antisymmetrically"}, {"frequency_cm-1": 1231, "symmetry": "Ag", "relative_intensity": null, "raman_active": true, "kinetic_energy": "B 73%, O 27%", "motion": "stretches B–O antisymmetrically"}, {"frequency_cm-1": 1235, "symmetry": "Ag", "relative_intensity": null, "raman_active": true, "kinetic_energy": "B 73%, O 27%", "motion": "stretches B–O antisymmetrically"}, {"frequency_cm-1": 1236, "symmetry": "Bu (⊥ b)", "relative_intensity": 43, "raman_active": false, "kinetic_energy": "B 74%, O 25%", "motion": "stretches B–O antisymmetrically"}, {"frequency_cm-1": 1241, "symmetry": "Bg", "relative_intensity": null, "raman_active": true, "kinetic_energy": "B 74%, O 26%", "motion": "stretches B–O antisymmetrically"}, {"frequency_cm-1": 1245, "symmetry": "Au (∥ b)", "relative_intensity": 23, "raman_active": false, "kinetic_energy": "B 74%, O 26%", "motion": "stretches B–O antisymmetrically"}, {"frequency_cm-1": 1255, "symmetry": "Au (∥ b)", "relative_intensity": 27, "raman_active": false, "kinetic_energy": "B 74%, O 26%", "motion": "stretches B–O antisymmetrically"}, {"frequency_cm-1": 1258, "symmetry": "Ag", "relative_intensity": null, "raman_active": true, "kinetic_energy": "B 73%, O 27%", "motion": "stretches B–O antisymmetrically"}, {"frequency_cm-1": 1261, "symmetry": "Ag", "relative_intensity": null, "raman_active": true, "kinetic_energy": "B 74%, O 26%", "motion": "stretches B–O antisymmetrically"}, {"frequency_cm-1": 1262, "symmetry": "Bu (⊥ b)", "relative_intensity": 21, "raman_active": false, "kinetic_energy": "B 73%, O 26%", "motion": "stretches B–O antisymmetrically"}, {"frequency_cm-1": 1263, "symmetry": "Bg", "relative_intensity": null, "raman_active": true, "kinetic_energy": "B 74%, O 26%", "motion": "stretches B–O antisymmetrically"}, {"frequency_cm-1": 1298, "symmetry": "Au (∥ b)", "relative_intensity": 1, "raman_active": false, "kinetic_energy": "B 72%, O 28%", "motion": "stretches B–O antisymmetrically"}, {"frequency_cm-1": 1313, "symmetry": "Bg", "relative_intensity": null, "raman_active": true, "kinetic_energy": "B 72%, O 28%", "motion": "stretches B–O antisymmetrically"}, {"frequency_cm-1": 1346, "symmetry": "Bu (⊥ b)", "relative_intensity": 21, "raman_active": false, "kinetic_energy": "B 71%, O 29%", "motion": "stretches B–O antisymmetrically"}]}, "ground_state": {"method": "r²SCAN", "program": "dft", "energy_above_hull_meV_per_atom": 0, "magnetic_order": "none"}, "notes_on_the_results": {"notes": ["The Born charges, as means over directions and each element's atoms, are 2.69 for Ba, 2.01 for Zn, 1.95 for B, −1.87 for O and −1.41 for F. A line's dipole needn't follow from the mean Born charges, since their principal values run from 0.38 to 2.83 for B and from −2.80 to −1.20 for O."]}, "run_times": {"this_property": ["r²SCAN DFPT Γ-point phonons, permittivity and Born charges with their ground state (50 atoms, 15 k-points, further k-points of its own for the field's response): 2.7 min on 16 vCPUs (AMD EPYC)."]}}